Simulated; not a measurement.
{"formula": "TlCuTc2O8", "space_group": "C2/m", "property": "band gap under pressure", "method": {"name": "r²SCAN, from cells of slightly less and more volume with the shape and atoms relaxed, at 0 K", "program": "dft", "known_error": "In our tests of r²SCAN on nine mostly stiff crystals without moments, the gap's dE/d ln V was on average 1.0 eV from the measured one and its dE/dP 7 meV per GPa, though a soft crystal's error per GPa can be many times that."}, "notes": ["The slopes leave out spin–orbit coupling, which can change them.", "The remaining notes are on the crystal's structure and ground state.", "r²SCAN binds monovalent Cu in oxides too weakly against divalent Cu and the metal, by about 0.1 eV for each Cu atom in our test against measurement. So it makes Cu₂O unstable against CuO and Cu, though the real one is stable.", "r²SCAN puts Cu's and Ag's filled d levels too high, so such a compound's gap is typically 0.8 to 1.5 eV too narrow, and can close."], "caution": "Some of these results are doubtful; see the notes after them.", "structure": {"cell": {"a": 8.502, "b": 5.908, "c": 7.876, "beta": 98.37}, "sites": [["Tl", "2a", 0, 0, 0], ["Cu", "2c", 0, 0, 0.5], ["Tc", "4i", 0.3876, 0, 0.7085], ["O", "4i", 0.2327, 0, 0.5398], ["O", "4i", 0.3169, 0, 0.9021], ["O", "8j", 0.0001, 0.2578, 0.3071]], "relaxed_in": "r²SCAN", "starting_structure": "a calculated one from the Alexandria database"}, "values": {"gap_slope_with_pressure_meV_per_GPa": -53.8, "gap_slope_with_log_volume_eV": 0.99, "least_direct_gap_slope_with_log_volume_eV": 0.99, "hydrostatic_bulk_modulus_GPa": 18.5}, "ground_state": {"method": "r²SCAN", "program": "dft", "energy_above_hull_meV_per_atom": 7, "band_gap_eV": 0.73, "band_gap_with_spin_orbit_eV": 0.71, "magnetic_order": "none"}, "notes_on_the_results": {"notes": ["With 2% less and more volume (steps of 0.02 in ln V), and the shape and atoms relaxed, the pressure changes by +0.38 and −0.36 GPa, which is a bulk modulus of 18.5 GPa. Each 1% of volume changes a by 0.56%, b by −0.03% and c by 0.40%, and the angles too.", "The r²SCAN gap changes by −19 meV when squeezed and by +20 meV when stretched, so dE/d ln V is 0.99 eV and dE/dP is −53.8 meV per GPa.", "The gap stays direct, so the least direct gap has nearly the same slope.", "A slope of under 1 eV in the volume is within the method's error, so even its sign is unsure."]}, "run_times": {"this_property": ["r²SCAN relaxation in a fixed cell, 7 runs (12 atoms, 196 k-points): from 9 s (2 steps) to 36 s (6 steps) on 16 vCPUs (Intel Xeon), summing to 2.4 min.", "r²SCAN single point with band energies (12 atoms, 120 k-points, bands at 56 k-points): 26 s on 4 vCPUs (Intel Xeon).", "r²SCAN single point with band energies, 2 runs (12 atoms, 120 k-points, bands at 56 k-points): 7 to 11 s each on 16 vCPUs (Intel Xeon).", "Together these used 45 vCPU-minutes."]}}